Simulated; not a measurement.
{"formula": "CoPt4", "space_group": "R-3m", "property": "orbital make-up of the electronic states", "method": {"name": "r²SCAN, with Löwdin's projections of the states", "program": "our DFT code", "known_error": "In our tests on 61 crystals, our DFT code and VASP agreed within 0.05 eV on a centre and 1 point on a share nine times in ten, but another choice of orbitals often changes a share by 10 to 60% of itself, and typically moves a centre by 0.1 eV, or by 0.3 for an early metal's d and 0.7 for a metal's p."}, "notes": ["Our DFT code projects the states on free atoms' orbitals, made orthogonal by Löwdin's method, and our own script averages over energy, so counts and shares are approximate.", "A shell's centre is the mean energy of the middle 80% of its filled states, over all its element's atoms, and its marks are the means around their 10% and 90% points. Its count includes its share of the bonds, so a formally empty shell has one too.", "Energies are from the Fermi level, and states are counted down to −12 eV. A shell may have gaps between its marks, so its centre is a mean and needn't be a level. Weight in a distant band can pull a mark far out, and the centre too.", "Densities of states are of both spins, and are converged to about 5%, except beside narrow peaks and in dips. Those at the Fermi level are averaged over about 0.1 eV, so beside a steep edge they take in its tail.", "The rest of the states lies in shells that aren't named, such as most elements' outer s, or in no orbital, as between the atoms. Most metals' empty p shells aren't projected on, so their neighbours' counts and shares take in part of that weight.", "These states are calculated without spin–orbit coupling, which would split Pt 5d.", "The remaining notes are on the crystal's structure and ground state.", "r²SCAN puts the magnetic metals Cr, Fe and Co too low in energy beside many of their compounds, so one that has been made can seem unstable, most of all where that element is among its competing phases.", "r²SCAN can give a metal moments that are too large, or that the real one lacks, and can choose the wrong order."], "caution": "The crystal's structure or ground state is in some doubt; see the notes after the results.", "values": {"filled_shells": {"Co 3d": {"electrons_per_atom": 7.6, "centre_eV": -2.67, "lower_mark_eV": -5.0, "upper_mark_eV": -0.6}, "Pt 5d": {"electrons_per_atom": 9.0, "centre_eV": -3.52, "lower_mark_eV": -6.2, "upper_mark_eV": -0.8}}, "states_at_the_fermi_level_per_eV_per_atom": 1.14, "mean_states_per_eV_per_atom_in_ranges_from_the_fermi_level": {"−1.5 to 0 eV": 1.25, "−0.3 to 0 eV": 1.07, "0 to 0.3 eV": 1.02, "0 to 1.5 eV": 0.7}, "shares_at_the_fermi_level_percent": {"Pt 5d": 73, "Co 3d": 21, "the rest": 6}, "states_at_the_fermi_level_per_eV_per_atom_of_its_element": {"Co 3d": 1.21, "Pt 5d": 1.04}}, "structure": {"cell": {"a": 2.734, "c": 33.827}, "sites": [["Co", "3a", 0, 0, 0], ["Pt", "6c", 0, 0, 0.2015], ["Pt", "6c", 0, 0, 0.3945]], "relaxed_in": "r²SCAN", "starting_structure": "a calculated one from the Alexandria database"}, "ground_state": {"method": "r²SCAN", "program": "our DFT code", "energy_above_hull_meV_per_atom": 54, "magnetic_order": "antiferromagnetic", "kind_of_order_is_decided_in_this_method": false}, "notes_on_the_results": {"notes": ["Within 1.5 eV of the Fermi level the density of states, per eV and atom and averaged over about 0.1 eV, is highest (1.53) at −0.40 eV. Within 1.5 eV of the Fermi level it is lowest (0.39) at the upper end of that range.", "The remaining notes are on the crystal's structure and ground state.", "Another structure of this formula, one from Alexandria in space group I4/mmm, lies 21 meV per atom below the crystal.", "The magnetic order is undecided, since the lowest states are too close to rank with confidence."]}, "run_times": {"this_property": ["Our DFT code, r²SCAN single point with density of states (10 atoms, 15×15×15 k-mesh, 28×28×28 k-mesh for the density of states, spin-polarised): 2.9 min on 16 vCPUs (AMD EPYC)."]}}